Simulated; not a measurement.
{"formula": "Sr2LaIrO6", "space_group": "P2_1/c", "property": "magnetic moments under pressure", "method": {"name": "r²SCAN, from cells of slightly less and more volume with the shape and atoms relaxed, at 0 K", "program": "dft", "known_error": "In our tests of r²SCAN on three strongly magnetic metals, the net moment's fall with pressure was within 12% of the measured one in two of them, but three times too small in YFe₂, and in 29 crystals whose d ln m/d ln V was 1 or more, another meta-GGA found no magnetic order in half, and typically differed by a factor of two in the rest."}, "notes": ["The values leave out spin–orbit coupling.", "The remaining notes are on the crystal's structure and ground state.", "Without a U, r²SCAN can turn an insulating oxide or halide with moments into a metal.", "The magnetic orders were compared without spin–orbit coupling, which is strong on Ir, and can change which is lowest.", "r²SCAN can give a metal moments that are too large, or that the real one lacks, and can choose the wrong order."], "caution": "The crystal's structure or ground state is in some doubt; see the notes after the results.", "structure": {"cell": {"a": 5.883, "b": 5.994, "c": 10.114, "beta": 124.29}, "sites": [["Sr", "4e", 0.2676, 0.0473, 0.7526], ["La", "2a", 0, 0, 0], ["Ir", "2d", 0.5, 0, 0.5], ["O", "4e", 0.1835, 0.0284, 0.2761], ["O", "4e", 0.279, 0.6878, 0.0463], ["O", "4e", 0.3702, 0.2296, 0.0528]], "relaxed_in": "r²SCAN", "starting_structure": "a calculated one from the Alexandria database"}, "values": {"log_moment_slope_with_log_volume": 0.05, "hydrostatic_bulk_modulus_GPa": 134}, "ground_state": {"method": "r²SCAN", "program": "dft", "energy_above_hull_meV_per_atom": 34, "magnetic_order": "ferromagnetic"}, "notes_on_the_results": {"notes": ["With 2% less and more volume (steps of 0.02 in ln V), and the shape and atoms relaxed, in the same magnetic order, the pressure changes by +2.81 and −2.54 GPa, which is a bulk modulus of 134 GPa. Each 1% of volume changes a by 0.37%, b by 0.33% and c by 0.28%, and the angles too.", "The integral of the spin density's size, which is 0.21 μB per atom, changes by −0.09% when squeezed and by +0.12% when stretched, so d ln m/d ln V is 0.05. The net moment doesn't change.", "The remaining notes are on the crystal's structure and ground state.", "By the formula's charges, its Ir has four 5d electrons, and in an octahedron spin–orbit coupling usually leaves such an ion with no moment (J = 0). So the real crystal may well have no moments on Ir, and no order of them. In our tests K₂OsBr₆ and Ba₂YIrO₆ kept their moments even with the coupling, though both are really non-magnetic (Warzanowski et al., doi:10.1103/PhysRevB.108.125120, 2023; and Hammerath et al., arXiv:1707.06027, 2017)."]}, "run_times": {"this_property": ["r²SCAN relaxation in a fixed cell, 9 runs (20 atoms, 288 k-points, spin-polarised): from 54 s (4 steps) to 5.1 min (7 steps) on 16 vCPUs, summing to 26 min."]}}